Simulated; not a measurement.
{"formula": "VCo7", "space_group": "P-6m2", "property": "magnetic ground state among collinear orders", "method": {"name": "r²SCAN", "program": "dft", "known_error": "On metals of V to Ni other than oxides and halides in our tests, it told rightly whether a magnet has a net moment or is an antiferromagnet in 82 of 96, made strong magnets' net moments 14% too large on average, and gave moments to 13 of 22 that have no magnetic order. Its competing phases and elements may have used any of our builds. Put on one zero, their energies agreed within 0.13 meV per atom in nine of ten, but about one magnetic run in fifty ended in another state."}, "notes": ["The moments are spins alone, and a site's is that within a sphere whose radius is about 0.4 of its atom's shortest bond.", "A label such as Co1 counts that element's sites, in the structure's order.", "Moments that are too large can reverse the polarisation's sign, as they do in iron.", "r²SCAN puts the magnetic metals Cr, Fe and Co too low in energy beside many of their compounds, so one that has been made can seem unstable, most of all where that element is among its competing phases.", "In our tests r²SCAN made most magnetic metals' net moments too large, a few by over half. A weak moment can be several times too large, and even a large one may not be real."], "caution": "Some of these results are doubtful; see the notes after them.", "values": {"magnetic_order": "ferrimagnetic", "kind_of_order_is_decided_in_this_method": true, "net_moment_μB_per_formula_unit": 8.99, "magnetisation_T": 1.21, "site_moments_μB": {"V": -1.57, "Co1": 1.93, "Co2": 1.64, "Co3": 1.63}, "spin_polarisation_at_fermi_level_percent": -59, "list_of_orders": [{"order": "the ground state's order (spins opposed in none of the Co3–Co3 pairs at 2.45 Å, none of the Co2–Co3 pairs at 2.47 Å, all of the Co3–V pairs at 2.49 Å and all of the Co2–V pairs at 2.50 Å)", "energy_meV_per_magnetic_atom": 0}, {"order": "spins opposed in none of the Co3–Co3 pairs at 2.45 Å, half of the Co2–Co3 pairs at 2.47 Å, half of the Co3–V pairs at 2.49 Å and all of the Co2–V pairs at 2.50 Å (0.7 μB on V)", "energy_meV_per_magnetic_atom": 115}, {"order": "spins opposed in 2/3 of the Co3–Co3 pairs at 2.45 Å, 1/3 of the Co2–Co3 pairs at 2.47 Å, 2/3 of the Co3–V pairs at 2.49 Å and 1/3 of the Co2–V pairs at 2.50 Å (0.2 μB on V)", "energy_meV_per_magnetic_atom": 170}]}, "structure": {"cell": {"a": 4.993, "c": 4.021}, "sites": [["V", "1a", 0, 0, 0], ["Co", "1d", "1/3", "2/3", 0.5], ["Co", "3j", 0.4995, 0.5005, 0], ["Co", "3k", 0.8299, 0.1701, 0.5]], "relaxed_in": "r²SCAN", "starting_structure": "a calculated one from the Alexandria database"}, "ground_state": {"method": "r²SCAN", "program": "dft", "energy_above_hull_meV_per_atom": 66}, "notes_on_the_results": {"notes": ["By their coarse meshes of k-points, the list's energies can be several meV off.", "The polarisation is averaged over about 0.1 eV, and is negative since it favours the minority spin.", "Spins are parallel out to 2.47 Å, and opposed in all of the Co3–V pairs at 2.49 Å and in none of the Co2–Co2 pairs at 2.50 Å.", "This is the lowest state found from 46 collinear starts. The list's distances and energies, per V or Co atom, are from rougher runs with fewer k-points, on the structure relaxed from parallel spins. Some spins of a parallel start turned over by themselves, so there is no relaxed parallel state to compare with. The list leaves out further states, from +180 up."]}}